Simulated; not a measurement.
{"formula": "Bi2Te2S", "space_group": "R-3m", "property": "point defect", "of": {"defect": "S vacancy"}, "method": {"name": "r²SCAN+rVV10 supercell at one k-point, searched from several starting structures in PBEsol, corrected for its size, and set against HSE06's band edges", "program": "VASP 6.6.1, with our DFT code for the band edges and the permittivity, and pydefect 0.10.1 for the correction", "known_error": "Seven anion vacancies' levels were 0.6 eV from measured ones on average; formation energies were 0.5 eV off for Schottky and Frenkel pairs, nearly all in halides, and a like calculation of neutral oxygen vacancies was 0.8 eV off."}, "notes": ["Charges from +2 to 0 were calculated, in a supercell of 50 atoms whose images lie 11.3 Å apart. There, at one mean-value k-point, away from Γ, VASP relaxed six defect structures with PBEsol, and then, with r²SCAN+rVV10, the best at each charge that the defect held. A relaxation stops, often at its first step in the second functional, once it is predicted to gain under 4 meV more in the first or 8 meV in the second, and that gain is counted. One that runs out of steps may have up to 50 meV left. The size correction (after Kumagai and Oba) uses a static permittivity of 16 to 84 by axis.", "The remaining notes are on the crystal's structure and ground state.", "The ground state's two gaps alone don't show whether spin–orbit coupling has inverted the bands.", "Without spin–orbit coupling, the gap in r²SCAN+rVV10 of a compound of Pb, Bi or Po can be far wider than the real one, as it is in PbTe and Bi₂Te₃.", "With spin–orbit coupling a gap in r²SCAN+rVV10 is usually too narrow, unless the bands are inverted, so it needn't be nearer the real one than the gap without."], "caution": "Some of these results are doubtful; see the notes after them.", "values": {"host_band_gap_eV": 0.78, "stable_charges": [2, 1, 0], "further_charges_may_be_stable": true, "transition_levels": [{"charges": "+2/+1", "above_valence_band_eV": 0.66, "below_conduction_band_eV": 0.12}, {"charges": "+1/0", "above_valence_band_eV": 0.67, "below_conduction_band_eV": 0.11}], "formation_energy_with_fermi_level_at_valence_band_top_eV": {"+2": 0.1, "+1": 0.76, "0": 1.42}, "formation_energy_with_fermi_level_in_mid_gap_eV": 0.88, "growth_for_these_energies": {"favours_the_defect": "most", "chemical_potentials_from_elements_at_0_K_eV": {"S": -0.79}, "in_equilibrium_with": ["solid Bi₂Te₃ from the Materials Project", "solid Bi₄Te₃ from the Materials Project"]}, "opposite_growth": {"chemical_potentials_from_elements_at_0_K_eV": {"S": -0.28}, "in_equilibrium_with": ["elemental Te", "solid Bi₂S₃ from the Materials Project"], "adds_to_formation_energy_eV": 0.5}, "unpaired_electrons": {"+2": 0, "+1": 1, "0": 0}}, "structure": {"cell": {"a": 4.256, "c": 30.538}, "sites": [["Bi", "6c", 0, 0, 0.3901], ["Te", "6c", 0, 0, 0.2185], ["S", "3a", 0, 0, 0]], "relaxed_in": "r²SCAN+rVV10", "starting_structure": "a measured one from the Crystallography Open Database"}, "ground_state": {"method": "r²SCAN+rVV10", "program": "our DFT code", "energy_above_hull_meV_per_atom": 0, "magnetic_order": "none"}, "notes_on_the_results": {"notes": ["Aligned by the mean electrostatic potential, HSE06's valence-band top lies 0.16 eV below r²SCAN+rVV10's, and its conduction-band bottom 0.05 eV above r²SCAN+rVV10's, whose gap is 0.57 eV with the supercell's settings. These values leave out spin–orbit coupling, which narrows the ground state's gap by 0.41 eV. Unless it is said below, a deep level stays put while those edges move, so its depth changes by that edge's shift.", "At a charge of +2, its 6 nearest Bi (at first 3.01 Å away) move about 0.05 Å outwards. At a charge of +1, with one unpaired electron and 72% of the atoms' spin on six Te and two Bi, its 6 nearest Bi (at first 3.01 Å away) move by under 0.05 Å on average. At a charge of 0, its 6 nearest Bi (at first 3.01 Å away) move about 0.1 Å inwards.", "No run was made at a negative charge, since the search stops where PBEsol shows no level of the defect's own for more electrons, so such a state isn't ruled out.", "The charge +1 is stable by only 0.01 eV, which is within this method's error, so it may not be stable at all.", "The remaining notes are on the crystal's structure and ground state.", "Learned potentials relaxed some other structures of this formula and put them higher, and DFT didn't calculate them, so one may still be lower."]}, "run_times": {"this_property": ["Our DFT code, r²SCAN single point, 2 runs (5 atoms): 3 s (64 k-points) and 5 s (338 k-points) on 4 vCPUs (AMD EPYC).", "Our DFT code, r²SCAN single point with band energies, 3 runs (5 atoms): from 3 s (169 k-points, bands at 3 k-points) to 6 s (169 k-points, bands at 88 k-points) on 4 vCPUs, summing to 14 s.", "Our DFT code, HSE06 single point with band energies (5 atoms, 100 k-points, bands at 3 k-points): 28 s on 16 vCPUs (AMD EPYC).", "Our DFT code, r²SCAN DFPT Γ-point phonons, permittivity and Born charges with their ground state (5 atoms, 338 k-points, further k-points of its own for the field's response): 2.3 min on 4 vCPUs (Intel Xeon 6975P-C).", "pydefect, finite-size charge corrections, 5 runs: 2 s each on 4 vCPUs (Intel Xeon), summing to 10 s.", "Its runs, timed or not, include those on the perfect crystal, and any on an element, but not those behind its hull of competing phases."]}}